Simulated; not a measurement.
{"formula": "GdRh", "space_group": "Pm-3m", "property": "the elastic constants, and the bulk, shear and Young's moduli, in a hybrid", "method": {"name": "small strains in a hybrid, starting from the crystal as relaxed in PBE0", "program": "dft", "run_in": "PBE0", "in_general": "The crystal is strained slightly along each independent direction, in the hybrid that relaxed it and its own magnetic order. Each cell's atoms are relaxed on a coarse k-mesh, and r²SCAN's change of stress on a fine one corrects for that, except in a magnetic or correlated insulator, or where a strain nearly closes r²SCAN's gap. The moduli are Hill's means at 0 K. The DFT code relaxes the crystal and each strained cell's atoms, and gives the stresses. Our own scripts combine them and fit the constants.", "caveats": ["The DFT code strained the relaxed crystal in PBE0. Its largest moment is 7.14 μB. Its stresses are corrected for a coarse k-mesh by runs of r²SCAN."]}, "caution": "Some of these results are doubtful; see the notes after them.", "structure": {"cell": {"a": 3.461}, "sites": [["Gd", "1a", 0, 0, 0], ["Rh", "1b", 0.5, 0.5, 0.5]], "relaxed_in": "PBE0", "starting_structure": "a measured one from the Crystallography Open Database"}, "values": {"bulk_modulus_in_GPa": 101, "shear_modulus_in_GPa": 43, "Young's_modulus_in_GPa": 113}, "notes_on_the_results": {"notes": ["The DFT code strained the relaxed crystal in PBE0. Its largest moment is 7.14 μB. Its stresses are corrected for a coarse k-mesh by runs of r²SCAN. r²SCAN has next to no gap there, so that correction is rough. With unscreened exchange a metal's shear constants may be further off. HSE06 is poor for d metals. In a magnetic alloy or element, PBE0 has several states of the d orbitals, and one of lower symmetry may lie below this one. In our tests in HSE06 one did in four of eight such metals, by 0.04 to 0.21 eV per atom.", "Elastic constants in GPa (atoms relaxed under strains of about 2%): C₁₁ = 176, C₁₂ = 63.9, C₄₄ = 36.0.", "A polycrystal, by Hill's mean: bulk modulus 101 GPa, shear modulus 43.1 GPa, Young's modulus 113 GPa, Poisson's ratio 0.31.", "With 1,372 k-points on the coarse mesh in place of 1,331, the bulk and shear moduli are 102 and 49.5 GPa, and single strains' stiffnesses move by up to 31%.", "Held at the hybrid's lattice and not its own, and with its atoms relaxed, r²SCAN gives a bulk modulus of 103 GPa and a shear modulus of 32.5 GPa."], "on_the_method": {"caveats": ["With 1,372 k-points on the coarse mesh in place of 1,331, the bulk and shear moduli are 102 and 49.5 GPa, and single strains' stiffnesses move by up to 31%.", "r²SCAN has next to no gap there, so that correction is rough. With unscreened exchange a metal's shear constants may be further off. HSE06 is poor for d metals. In a magnetic alloy or element, PBE0 has several states of the d orbitals, and one of lower symmetry may lie below this one. In our tests in HSE06 one did in four of eight such metals, by 0.04 to 0.21 eV per atom."]}}, "run_times": {"this_calculation": ["r²SCAN relaxation in a fixed cell for the elastic constants, 3 runs (2 atoms, 24×24×24 k-mesh, spin-polarised, 1 step): 21 s to 1.8 min each on 16 vCPUs, summing to 3.1 min.", "PBE0 relaxation in a fixed cell for the elastic constants, 3 runs (2 atoms, 11×11×11 k-mesh, spin-polarised, 1 step): 2.1 to 5.5 min each on 16 vCPUs, summing to 10 min.", "r²SCAN single point for the elastic constants, 6 runs (2 atoms, spin-polarised): from 8 s (11×11×11 k-mesh) to 43 s (24×24×24 k-mesh) on 4 vCPUs (Intel Xeon), summing to 2.7 min.", "r²SCAN single point for the elastic constants, 2 runs (2 atoms, 24×24×24 k-mesh, spin-polarised): 64 to 72 s each on 16 vCPUs (Intel Xeon).", "PBE0 single point for the elastic constants, 2 runs (2 atoms, 1,372 k-points, spin-polarised): 6.1 to 9.1 min each on 16 vCPUs (Intel Xeon).", "Together these used 8.4 vCPU-hours."]}}